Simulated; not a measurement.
{"title": "A matched pair for the selective deposition of HfO₂: Hf(MeCp)₂Me(OMe), with no inhibitor, on Cu(111) and on fluorinated SiO₂", "precursor": "Hf(MeCp)₂Me(OMe) [methoxo(methyl)bis(methylcyclopentadienyl)hafnium]", "series": ["Selective deposition: each precursor, with no inhibitor, on two surfaces. The first is bare Cu(111), and the second is amorphous SiO₂ with 4.1 F per nm²", "Selective deposition: Hf(MeCp)₂Me(OMe) [methoxo(methyl)bis(methylcyclopentadienyl)hafnium], with no inhibitor, on two surfaces. The first is bare Cu(111), and the second is each member in turn"], "method": "Plane-wave PAW DFT, on periodic slabs. Learned potentials quenched any glass and proposed the poses and paths, and r²SCAN+rVV10 refined the lowest, so it gives the structures, bond lengths and charges. The other functionals' energies are single points on those structures, with hybrids only where the slab has a gap. A lower pose or path may exist, and only a few sorts of first reaction were searched.", "known_errors": "Such calculations failed our test of whether they predict a measured selectivity. A kinetic rule, which we fixed beforehand, turned their energies into a call of growth on one surface, on the other, or with no selectivity. It was right for 22 of 50 published cases (44%), where always saying “no selectivity” is right for 25. Of the 25 selective cases it got 6 and had 3 backwards, and it called 9 of the other 25 selective. Where all the functionals agreed it was right for 19 of 38. On 24 further cases it got 11, as does that same guess. This tests the slabs, the energies and that rule together, and says nothing of any one energy's accuracy. The simpler comparisons of rates that are given here weren't tested themselves, and neither they nor the methods' agreement should be read as a forecast of whether or where a film grows. Each surface is one small, ideal patch, which is taken to stay as it is. A rate is that of the most reactive site that was found, however scarce, so a face with few such sites can seem as reactive as one with many. Steps, grain boundaries, dirt, later reactions, the precursor's decomposition in the gas and the growth of nuclei are left out, so a ratio of first steps' rates isn't a film's selectivity. This method's transition states missed our check against measurements: r²SCAN+rVV10 put 18 of 19, mostly of small molecules on silicon and metals, lower against the gas than experiments do, and was off by 0.38 eV on average (76% of their mean size, or 3.7 decades in a rate at 250 °C), and rev-vdW-DF2 by 0.30 eV (59%). A second check judged r²SCAN+rVV10's mean errors by pass marks that we fixed beforehand. Its measurements are mostly of small molecules, and its desorptions mostly of weakly bound ones, near 200 K. The 55 free-energy barriers to desorption from metals were 22% off, mostly too high, which passes, but is no better than guessing one value for all (rev-vdW-DF2 was 30% off, mostly too low, and misses). Without Au and Ag r²SCAN+rVV10's error is 32%, which would miss. The 31 on bare oxides and graphite were 18% off, which passes (rev-vdW-DF2 was 29% off, and misses). The 20 prefactors of desorption were 1.5 decades off, mostly too high, which only just passes, but is no better than guessing one value for all. The 16 free-energy barriers to a first reaction on metals were 26% off, mostly too low, which misses (rev-vdW-DF2 was 26% off, mostly too low, and misses). The 14 free-energy barriers to a layer's decomposition on metals were 51% off, mostly too high, which misses, and is no better than guessing one value for all (rev-vdW-DF2 was 50% off, and misses). The worst was four times too high, in a perfect layer that left its fragments no free site, and 3 more layers gave no value. The 10 chances that a precursor reacts at a collision were 4.2 decades off, too high in 8, which misses, and is no better than guessing one value for all (rev-vdW-DF2 was 4.0 decades off, too high in 8, and misses). About half of those references are our estimates from the dose that saturates a face, whereas the calculation is for its best site. The 12 chances that H₂ or CH₄ reacts at a collision with a metal were 1.6 decades off, too high in 12, which passes (rev-vdW-DF2 was 1.0 decades off, too high in 10, and passes). The 43 full layers' densities were 27% off, which misses. On metals the outcome was right for 42 of 43 molecules that react on heating, and 18 of 27 that leave whole, which misses. Another 5 of its slowest cases hadn't ended. No rate was checked for a precursor of Mo, Ru or Hf, on a native oxide, or for any precursor on a layer. The fluorinated SiO₂ slab isn't in its lowest form. The values here count from the slab as it was prepared, unless they say otherwise.", "definitions": "Energies are electronic ones, in eV, with no zero-point term. A binding energy, a top and a reaction energy count from the surface and the molecule apart, and are negative where they lie lower. A reaction's top is its highest saddle, or what stands in for one, and its products may lie higher still. Its barrier is that top above the whole molecule's bound state, as it's given. No barrier was searched between that state and the gas or a path's start, so the desorption barrier is taken as the binding's size. A reaction's values are those of the site where its path was followed, and its product may lie lower at another. A table of the fastest reaction's rates takes each method's own fastest at each temperature. A star marks what is bound to the surface, and ·H a molecule or ligand that has taken up a hydrogen.", "rates": {"about": "Rates are by transition-state theory, from each named method's energies on r²SCAN+rVV10's structures, with a value for each temperature. The spread is the range of the methods' logarithms. rev-vdW-DF2 and optB88-vdW are close kin, so their agreement shows little. Gases are ideal, with their translation, rigid rotation, symmetry number and spin. Calculated vibrations are r²SCAN+rVV10's harmonic ones, of the whole molecule and of the surface's light atoms that it engages. A small imaginary one counts as real, and any under 50 cm⁻¹ is raised to that. Estimated vibrations come from a rule of ours, which turns a gas's rigid motions into soft vibrations and is fitted to calculated ones, so their prefactors are only typical ones. On 919 calculated states, most of them outside that fit, it misses the free energy's thermal part by 12% on average (about 13-fold in a rate at 280 °C), and by far more with bulky ligands, so it's shifted to match a like calculated state where there is one. Every site is taken to cover 0.2 nm², to match the calculated one, to ignore its neighbours and to trap each molecule that strikes it while it's empty. Desorption follows from that by detailed balance. “At once” marks a constant over kT/h, about 10¹³ s⁻¹, where this theory fails and no spread is given. A reaction's rate is how fast an unreacted site is converted for good, if that were its only reaction. A product can fall back until its by-product leaves, or until a further step uses it up, which is assumed to take a second. Only the time that a site spends unreacted is counted, so a rate can exceed that step's. An H atom that splits off an arriving molecule on a metal is assumed not to return. The rate includes the wait for a molecule, so it can't exceed the collisions, and methods that all reach that limit may still differ on the barrier. Tunnelling, other conformers and a weakly bound molecule's free gliding are left out, so the spread isn't the whole error. These are single steps on an ideal face, and not rates of growth.", "celsius": [150, 250, 350]}, "surfaces": {"Cu(111)": {"is": "bare Cu(111)", "work_function_eV": {"r²SCAN+rVV10": 4.94}}, "fluorinated SiO₂": {"is": "amorphous SiO₂ with 4.1 F per nm²", "note": "This is one patch of 1.5 nm² of one glass, whose sites differ from each other and from other patches'. It has strained small rings, and hollows about 5 Å deep. Its highest filled level lies at its back.", "slab's_band_edges_from_the_vacuum_eV": {"r²SCAN+rVV10": {"highest_filled": -8.84, "lowest_empty": -2.35}, "HSE06-D3(BJ)": {"highest_filled": -9.82, "lowest_empty": -2.16}}}}, "precursor_on_the_clean_surfaces": {"Cu(111)": {"cell": "1.48 nm², 108 atoms before the gas, 3×3 k-points and 540 eV", "whole_molecule": {"held_by": "no bond or hydrogen bond, going by distances", "shortest_distances_Å": {"its H to the face's Cu": 1.98}, "bader_charge_of_the_bound_molecule_e": 0.03, "binding_energy_eV": {"r²SCAN+rVV10": -1.19, "rev-vdW-DF2": -0.87, "optB88-vdW": -1.08, "spread": "0.32 eV (27%)"}, "vibrations": "calculated", "desorption": {"log10_prefactor_per_second_at_250_C": 18.1, "log10_rate_constant_per_second": {"r²SCAN+rVV10": [4.6, 7.2, 9.0], "rev-vdW-DF2": [8.3, 10.2, 11.5], "optB88-vdW": [5.9, 8.3, 9.8], "spread": [3.7, 3.0, 2.5]}}}, "fastest_reaction_by_r²SCAN+rVV10_at_250_C": {"equation": "Hf(MeCp)₂Me(OMe) → C₁₄H₁₉HfO* + H*, by C–H scission", "doubts": ["Some of these results are doubtful; see the notes after them."], "sort": "scission of one of its C–H bonds", "lengths_at_its_top_Å": {"C–H, parting": 1.7}, "bader_charge_of_the_gas's_atoms_at_its_end_e": -0.62, "reaction_energy_eV": {"r²SCAN+rVV10": -1.23, "rev-vdW-DF2": -0.53, "optB88-vdW": -0.6, "spread": "0.70 eV (57%)"}, "vibrations": "calculated", "log10_prefactor_per_second_at_250_C": 10.9, "notes_on_the_results": {"doubts": ["By r²SCAN+rVV10 at 250 °C its H could return within a second, so its rate holds only if that H is carried off.", "Its reaction energy is that of a lower form of the product, to which no way was calculated."]}}, "log10_rate_of_the_fastest_reaction_per_site_per_second": {"r²SCAN+rVV10": [-1.3, -1.9, -2.1], "rev-vdW-DF2": [-7.6, -6.8, -6.2], "optB88-vdW": [-6.1, -5.6, -5.2], "spread": [6.3, 4.9, 4.1]}, "other_reactions": [{"equation": "Hf(MeCp)₂Me(OMe) → Hf(MeCp)₂(OMe)* + Me*", "doubts": ["Some of these results are doubtful; see the notes after them."], "r²SCAN+rVV10": {"reaction_energy_eV": -1.2}, "notes_on_the_results": {"doubts": ["Its top is a constrained structure, and no saddle.", "At 250 °C its product mostly falls back."]}}]}}, "comparison": {"about": "These are calculated steps on ideal slabs, and no forecast of whether or where a film grows, even where the methods agree. A rule that we built on such steps called 22 of 50 published cases of selective deposition rightly (44%), where always saying “no selectivity” gets 25. What follows comes from the same states as the rates above. The precursor's uptake is how often an empty site gains it for at least a second. Where the bound molecule stays that long, every collision is assumed to count, less any that a calculated saddle before that state turns back. Otherwise it's the collisions times the chance of its likeliest reaction that leaves its central atom there. It has a range where a product can fall back or carry that atom off, or where the whole molecule, if it ignored its neighbours, would fill most sites but leaves within a second, as the further step that uses that state up takes a second or no time. Where r²SCAN+rVV10 has a by-product leave within that second, its calculated exit is the further step, and gives no range.", "at_250_C": "By r²SCAN+rVV10, on Cu(111) the precursor is taken up by reacting (Hf(MeCp)₂Me(OMe) → C₁₄H₁₉HfO* + H*, by C–H scission), at about 10^-2 s⁻¹, or at very roughly 10^3 s⁻¹ if the product of another path (Hf(MeCp)₂Me(OMe) → Hf(MeCp)₂(OMe)* + Me*), which can fall back, is used up at once. On Cu(111) that holds only if the H that it loses doesn't return. On fluorinated SiO₂ the precursor soon desorbs, and has no reaction, as far as our few DFT runs show, that leaves its central atom there. On fluorinated SiO₂ the precursor also reacts and leaves again (F* + Hf(MeCp)₂Me(OMe) → OMe* + Hf(MeCp)₂MeF), at very roughly 10^-3 s⁻¹, which doesn't deposit its central atom but changes the face."}, "run_times": {"about": "Measured hours of all the calculations that this pair draws on, most of which other records share. A card is a GPU.", "programs": ["dft", "dft", "PET-MAD-S 1.6.0", "dft-python", "simple-dftd3 1.7"], "r²SCAN+rVV10": {"core_hours": 1851.53}, "rev-vdW-DF2": {"core_hours": 80.32}, "optB88-vdW": {"core_hours": 66.86}, "HSE06-D3(BJ)": {"core_hours": 28.94}, "ωB97M-V": {"core_hours": 100.28, "card_hours": 0.01}, "searches, and other runs": {"core_hours": 266.21, "card_hours": 0.13}}}